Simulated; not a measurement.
{"series": "on amorphous Al₂O₃ with 7.2 OH per nm²: MMe₃ binds at O–H and loses Me as CH₄", "what_changes": "the central atom M", "about": "These values are gathered from the members' own records, and the series may have further members that aren't given here. A pair of members is compared in the methods that have both. The methods disagree on it if two put it in opposite orders, each by more than any stated margin, and it's otherwise too close to tell if one is within that margin. Signs are counted likewise. A percentage is null where the mean size is within the margin. Agreement between methods doesn't show that they're right.", "quantities": [{"quantity": "the adsorption energy, in eV", "methods_and_checks": ["Plane-wave PAW DFT on slabs in the DFT code, with no zero-point terms. A learned potential proposed the structures, r²SCAN+rVV10 converged them, and any other method is a single point on those. This sort of step missed our check against measurements. Against 4 measured apparent activation energies, of silanes with silica's OH and of water with Al–CH₃, with zero-point terms added, r²SCAN+rVV10 was off by 0.27 eV on average (31% of their mean size), and too low in 2. On the same structures the error was 0.26 eV (30%) in HSE06-D3(BJ), 0.28 eV (33%) in rev-vdW-DF2, 0.48 eV (56%) in RPBE. Of 5 differences over 0.3 eV between those cases, r²SCAN+rVV10 had the right sign in 3, and was off by 0.45 eV (55%) on average. One reference was measured in supercritical CO₂, and one is our slope through two measured rates. No barrier of a metal precursor, or on a nitride, was checked. As a rough test of energies, one molecule's ligand exchanges in r²SCAN+rVV10 released this share of a whole cycle's measured heat, which includes the film's condensation: 72% for Al₂O₃. RPBE has no dispersion term, so can put a state that dispersion binds, as it does a large adsorbed molecule, far too high. The methods' agreement is therefore also counted without it."], "members": [{"member": "Al (monomer)", "note": "It lies at whichever site of one amorphous patch its own search chose, so a difference from another member can be that of their sites.", "r²SCAN+rVV10": -1.87, "HSE06-D3(BJ)": -1.87, "rev-vdW-DF2": -1.62, "RPBE": -0.73, "ωB97M-V": -1.82}, {"member": "In", "note": "It lies at whichever site of one amorphous patch its own search chose, so a difference from another member can be that of their sites.", "r²SCAN+rVV10": -1.3, "HSE06-D3(BJ)": -1.29, "rev-vdW-DF2": -1.05, "RPBE": -0.15, "ωB97M-V": -1.27}], "agreement": {"margin": 0.03, "all methods but RPBE": {"on_each_member's_sign": {"agree": 2, "disagree": 0}, "on_each_pair's_order": {"agree": 1, "disagree": 0}}, "all methods": {"on_each_member's_sign": {"agree": 2, "disagree": 0}, "on_each_pair's_order": {"agree": 1, "disagree": 0}}, "HSE06-D3(BJ) against r²SCAN+rVV10": {"on_each_member's_sign": {"agree": 2, "disagree": 0}, "on_each_pair's_order": {"agree": 1, "disagree": 0}, "mean_difference": 0.005, "mean_absolute_difference_as_percent_of_the_mean_size": 0.3, "mean_absolute_difference_in_changes_between_members_as_percent_of_their_mean_size": 1.8}, "rev-vdW-DF2 against r²SCAN+rVV10": {"on_each_member's_sign": {"agree": 2, "disagree": 0}, "on_each_pair's_order": {"agree": 1, "disagree": 0}, "mean_difference": 0.25, "mean_absolute_difference_as_percent_of_the_mean_size": 15.8, "mean_absolute_difference_in_changes_between_members_as_percent_of_their_mean_size": 0.0}, "ωB97M-V against r²SCAN+rVV10": {"on_each_member's_sign": {"agree": 2, "disagree": 0}, "on_each_pair's_order": {"agree": 1, "disagree": 0}, "mean_difference": 0.04, "mean_absolute_difference_as_percent_of_the_mean_size": 2.5, "mean_absolute_difference_in_changes_between_members_as_percent_of_their_mean_size": 3.5}, "RPBE against r²SCAN+rVV10": {"on_each_member's_sign": {"agree": 2, "disagree": 0}, "on_each_pair's_order": {"agree": 1, "disagree": 0}, "mean_difference": 1.15, "mean_absolute_difference_as_percent_of_the_mean_size": 72.2, "mean_absolute_difference_in_changes_between_members_as_percent_of_their_mean_size": 1.8}}}, {"quantity": "the reaction energy, in eV", "methods_and_checks": ["Plane-wave PAW DFT on slabs in the DFT code, with no zero-point terms. A learned potential proposed the structures, r²SCAN+rVV10 converged them, and any other method is a single point on those. This sort of step missed our check against measurements. Against 4 measured apparent activation energies, of silanes with silica's OH and of water with Al–CH₃, with zero-point terms added, r²SCAN+rVV10 was off by 0.27 eV on average (31% of their mean size), and too low in 2. On the same structures the error was 0.26 eV (30%) in HSE06-D3(BJ), 0.28 eV (33%) in rev-vdW-DF2, 0.48 eV (56%) in RPBE. Of 5 differences over 0.3 eV between those cases, r²SCAN+rVV10 had the right sign in 3, and was off by 0.45 eV (55%) on average. One reference was measured in supercritical CO₂, and one is our slope through two measured rates. No barrier of a metal precursor, or on a nitride, was checked. As a rough test of energies, one molecule's ligand exchanges in r²SCAN+rVV10 released this share of a whole cycle's measured heat, which includes the film's condensation: 72% for Al₂O₃. RPBE has no dispersion term, so can put a state that dispersion binds, as it does a large adsorbed molecule, far too high. The methods' agreement is therefore also counted without it."], "members": [{"member": "Al (monomer)", "note": "It lies at whichever site of one amorphous patch its own search chose, so a difference from another member can be that of their sites.", "r²SCAN+rVV10": -3.37, "HSE06-D3(BJ)": -3.34, "rev-vdW-DF2": -3.1, "RPBE": -2.28, "ωB97M-V": -3.35}, {"member": "In", "note": "It lies at whichever site of one amorphous patch its own search chose, so a difference from another member can be that of their sites.", "r²SCAN+rVV10": -2.38, "HSE06-D3(BJ)": -2.32, "rev-vdW-DF2": -2.13, "RPBE": -1.25, "ωB97M-V": -2.32}], "agreement": {"margin": 0.03, "all methods but RPBE": {"on_each_member's_sign": {"agree": 2, "disagree": 0}, "on_each_pair's_order": {"agree": 1, "disagree": 0}}, "all methods": {"on_each_member's_sign": {"agree": 2, "disagree": 0}, "on_each_pair's_order": {"agree": 1, "disagree": 0}}, "HSE06-D3(BJ) against r²SCAN+rVV10": {"on_each_member's_sign": {"agree": 2, "disagree": 0}, "on_each_pair's_order": {"agree": 1, "disagree": 0}, "mean_difference": 0.045, "mean_absolute_difference_as_percent_of_the_mean_size": 1.6, "mean_absolute_difference_in_changes_between_members_as_percent_of_their_mean_size": 3.0}, "rev-vdW-DF2 against r²SCAN+rVV10": {"on_each_member's_sign": {"agree": 2, "disagree": 0}, "on_each_pair's_order": {"agree": 1, "disagree": 0}, "mean_difference": 0.26, "mean_absolute_difference_as_percent_of_the_mean_size": 9.0, "mean_absolute_difference_in_changes_between_members_as_percent_of_their_mean_size": 2.0}, "ωB97M-V against r²SCAN+rVV10": {"on_each_member's_sign": {"agree": 2, "disagree": 0}, "on_each_pair's_order": {"agree": 1, "disagree": 0}, "mean_difference": 0.04, "mean_absolute_difference_as_percent_of_the_mean_size": 1.4, "mean_absolute_difference_in_changes_between_members_as_percent_of_their_mean_size": 4.0}, "RPBE against r²SCAN+rVV10": {"on_each_member's_sign": {"agree": 2, "disagree": 0}, "on_each_pair's_order": {"agree": 1, "disagree": 0}, "mean_difference": 1.11, "mean_absolute_difference_as_percent_of_the_mean_size": 38.6, "mean_absolute_difference_in_changes_between_members_as_percent_of_their_mean_size": 4.0}}}]}